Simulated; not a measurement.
{"formula": "Cs3Sb2I9", "space_group": "P-3m1", "property": "relaxed structure and ground state", "method": {"name": "rVV10", "program": "VASP 6.6.1", "in_general": "The crystal is relaxed with density functional theory in VASP, a plane-wave PAW code, using rVV10, a nonlocal van der Waals functional, with spin. DFT starts from a learned potential's guess (PET-MAD or PET-OMat) where that lies near the starting structure, and from the starting structure too where the guess goes far. A few collinear magnetic orders are tried wherever a moment survives, and the relaxation keeps the starting symmetry unless such an order lowers it. All this is at 0 K, for perfectly ordered crystals, without zero-point energy, spin–orbit coupling or a Hubbard U. VASP gives the energies, forces and stresses, and our own optimiser moves the atoms and the cell, with the stress corrected for the finite cutoff.", "caveats": ["Spin–orbit coupling, which is left out, may narrow this gap. In our tests on 207 iodides, pooled over methods from PBE and r²SCAN to hybrids and G₀W₀, it took 0.2 eV off the gap in the median, and up to 0.5."]}, "structure": {"cell": {"a": 8.427, "c": 10.45}, "sites": [["Cs", "1a", 0, 0, 0], ["Cs", "2d", "1/3", "2/3", 0.3287], ["Sb", "2d", "1/3", "2/3", 0.8067], ["I", "3e", 0.5, 0, 0], ["I", "6i", 0.1623, 0.8377, 0.6587]], "relaxed_in": "rVV10", "starting_structure": "a measured one from the Crystallography Open Database", "before_relaxation": {"space_group": "P-3m1", "cell": {"a": 8.435, "c": 10.39}, "sites": [["Cs", "1a", 0, 0, 0], ["Cs", "2d", "1/3", "2/3", 0.3257], ["Sb", "2d", "1/3", "2/3", 0.8096], ["I", "3e", 0.5, 0, 0], ["I", "6i", 0.1677, 0.8323, 0.6608]]}}, "values": {"volume_Å3_per_atom": 45.91, "density_g_per_cm3": 4.61, "formation_energy_eV_per_atom": -0.909, "band_gap_eV": 1.28, "least_direct_gap_eV": 1.35, "magnetic_order": "none"}, "measured": ["Measured at an unlisted temperature: a = 8.435 Å and c = 10.390 Å (Zhurnal Strukturnoi Khimii 40, 705, 1999; COD 1520793). The relaxed volume is 0.4% larger. In the measured cell, the relaxed fractional coordinates put every atom within 0.09 Å of its measured place."], "notes_on_the_results": {"notes": ["Relaxed Cs₃Sb₂I₉: space group P-3m1, 14 atoms in the primitive cell, 45.91 Å³ per atom, 4.61 g/cm³", "Neighbours: Cs1 has 12 I (6 at 4.21 and 6 at 4.28 Å) [CsI₁₂ cuboctahedron]. Cs2 has 12 I (3 at 4.21, 6 at 4.22 and 3 at 4.26 Å) [CsI₁₂ cuboctahedron]. Sb has 6 I (3 at 2.94 and 3 at 3.16 Å) [SbI₆ octahedron, angles 84 to 95°]. I1 has 2 Sb at 3.16 Å (180° apart) and 4 Cs at 4.21 Å. I2 has 1 Sb at 2.94 Å and 4 Cs (2 at 4.22, 1 at 4.26 and 1 at 4.28 Å).", "Formation energy: −0.909 eV per atom, from bcc Cs (space group Im-3m), rhombohedral Sb (space group R-3m) and solid I₂ (space group Cmce).", "Magnetism: no moments survive from a start with parallel spins.", "Band gap (rVV10): 1.28 eV, indirect, from a point near k = (0.17, 0.1, 0.01) to Γ. At their nearest, the two edges' k-points lie 0.20 Å⁻¹ apart. The least direct gap is 1.35 eV, at Γ. Spin–orbit coupling, which is left out, may narrow this gap. In our tests on 207 iodides, pooled over methods from PBE and r²SCAN to hybrids and G₀W₀, it took 0.2 eV off the gap in the median, and up to 0.5. Here k is in the reciprocal axes of the conventional cell."]}, "run_times": {"this_calculation": ["VASP, rVV10 single point (14 atoms, 9 k-points, spin-polarised, light settings): 93 s on 16 vCPUs (AMD EPYC).", "The learned potential PET-OMat, finite-difference Hessian to precondition DFT's relaxation, 2 runs (14 atoms): 8 to 10 s each on 4 vCPUs (AMD EPYC).", "VASP, rVV10 relaxation, 2 runs (14 atoms): 4.8 min (9 k-points, 5 steps) and 5.4 min (36 k-points, 4 steps) on 16 vCPUs.", "VASP, rVV10 single point with band energies (14 atoms, 18 k-points, bands at 80 k-points): 5.3 min on 16 vCPUs (Intel Xeon).", "Together these used 4.6 vCPU-hours."]}}